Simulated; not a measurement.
{"formula": "Ca8Au2Sn", "space_group": "C2/m", "property": "Mössbauer parameters", "of": {"nucleus": "197Au"}, "method": {"name": "r²SCAN", "program": "dft", "known_error": "Those of linear gold(I) were 11 to 38% too small, and those of square-planar gold(III) up to 1.9 mm/s off, most of all where the measured one is near zero."}, "notes": ["Spin–orbit coupling is left out, which can move the gradients at and beside Au and Sn. In our tests it moved some heavy elements' by next to nothing, and Bi's in Bi₂Se₃ by over half.", "The line was fitted to shifts from −1.47 to +2.45 mm/s, so one outside that range may be further off."], "values": {"sites": {"Au": {"isomer_shift_mm_per_s": null, "quadrupole_splitting_mm_per_s": 0.89, "Vzz_1e21_V_per_m2": 7.94, "asymmetry": 0.58, "Vzz_axis": "along c"}}}, "structure": {"cell": {"a": 9.345, "b": 13.832, "c": 5.608, "beta": 104.17}, "sites": [["Ca", "4g", 0, 0.2405, 0], ["Ca", "4i", 0.3757, 0, 0.1938], ["Ca", "8j", 0.195, 0.1311, 0.5833], ["Au", "4h", 0, 0.3163, 0.5], ["Sn", "2a", 0, 0, 0]], "relaxed_in": "r²SCAN", "starting_structure": "a calculated one from the Alexandria database"}, "ground_state": {"method": "r²SCAN", "program": "dft", "energy_above_hull_meV_per_atom": 73, "magnetic_order": "none"}, "notes_on_the_results": {"notes": ["The parameters are for atoms at rest. Velocities are for the γ ray of 77.3 keV. The splitting has the sign of eQVzz, for the ground level's tabulated quadrupole moment Q of +547 mb (Stone, IAEA, INDC(NDS)-0833, 2021).", "At Au the isomer shift comes out as +6.89 mm/s.", "By Löwdin's projections in the DFT code, Au's d orbitals hold 9.64 electrons, and dxy + dx²−y² − (dxz + dyz)/2 − dz² is 0.00, with z along the axis of Vzz. These counts move charge from anions to cations, so they compare only between sites with like neighbours, and to about 0.03 electron. A positive imbalance makes Vzz more positive, but uneven p orbitals, which aren't counted, often outweigh it.", "The isomer shift is against a source in Pt, from the density at the nucleus by a straight line that is fitted to the measured shifts of 12 sites. It misses those by nearly a fifth of their range, so the shift isn't given as a value."]}, "run_times": {"this_property": ["r²SCAN single point with electric field gradients (11 atoms, 588 k-points): 4.9 min on 4 vCPUs (Intel Xeon).", "r²SCAN single point with electric field gradients on a coarser k-mesh as a check (11 atoms, 288 k-points): 1.8 min on 4 vCPUs (Intel Xeon).", "r²SCAN single point (11 atoms, 288 k-points): 20 s on 16 vCPUs (AMD EPYC).", "Together these used 32 vCPU-minutes."]}}